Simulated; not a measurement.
{"formula": "MoPd5Pt2", "space_group": "Pbam", "property": "electric field gradients and quadrupole couplings", "method": {"name": "r²SCAN", "program": "our DFT code", "known_error": "These runs use's own PAW data, which differ from the ground state's."}, "notes": ["The gradients are for atoms at rest. Vzz is the tensor's principal value of largest size. A coupling is the size of eQVzz/h, for the isotope's tabulated quadrupole moment Q (Stone, IAEA, INDC(NDS)-0833, 2021). A site's number counts its element's sites in the structure's order.", "Spin–orbit coupling is left out, which can move the gradients at and beside Pt. In our tests it moved some heavy elements' by next to nothing, and Bi's in Bi₂Se₃ by over half.", "We haven't compared a gradient at Pt with measurement, so the known error doesn't cover it."], "caution": "Some of these results are doubtful; see the notes after them.", "values": {"sites": {"Mo": {"Vzz_1e21_V_per_m2": 4.32, "asymmetry": 0.18, "isotope": "95Mo", "quadrupole_coupling_size_MHz": 2.3, "highest_NQR_line_MHz": 0.686}, "Pd1": {"Vzz_1e21_V_per_m2": 6.69, "asymmetry": 0.23, "isotope": "105Pd", "quadrupole_coupling_size_MHz": 107, "highest_NQR_line_MHz": 31.7}, "Pd2": {"Vzz_1e21_V_per_m2": 5.59, "asymmetry": 0.17, "isotope": "105Pd", "quadrupole_coupling_size_MHz": 89.3, "highest_NQR_line_MHz": 26.6}, "Pd3": {"Vzz_1e21_V_per_m2": -4.54, "asymmetry": 0.05, "isotope": "105Pd", "quadrupole_coupling_size_MHz": 72.5, "highest_NQR_line_MHz": 21.7}, "Pt": {"Vzz_1e21_V_per_m2": -9.13, "asymmetry": 0.11, "Vzz_axis": "at 40° to its shortest bond (to Pd)"}}}, "structure": {"cell": {"a": 5.558, "b": 11.063, "c": 3.891}, "sites": [["Mo", "2a", 0, 0, 0], ["Pd", "2c", 0, 0.5, 0], ["Pd", "4g", 0.003, 0.2451, 0], ["Pd", "4h", 0.2482, 0.6245, 0.5], ["Pt", "4h", 0.2412, 0.8807, 0.5]], "relaxed_in": "r²SCAN", "starting_structure": "a calculated one from the Alexandria database"}, "ground_state": {"method": "r²SCAN", "program": "our DFT code", "energy_above_hull_meV_per_atom": 13, "magnetic_order": "none"}, "notes_on_the_results": {"notes": ["Among the atoms of Pt, Vzz lies along 2 different directions.", "By Löwdin's projections in our DFT code, Pt's d orbitals hold 8.94 electrons, and dxy + dx²−y² − (dxz + dyz)/2 − dz² is −0.07, with z along the axis of Vzz. These counts move charge from anions to cations, so they compare only between sites with like neighbours, and to about 0.03 electron. A positive imbalance makes Vzz more positive, but uneven p orbitals, which aren't counted, often outweigh it.", "The gradient at Pd1, Pd2, Pd3 and Pt is what is left of large parts that cancel. In our repeats of gradients over 0.3 × 10²¹ V/m² that passed our other checks, our DFT code's and VASP's sizes differed by over a quarter at 3 of 36 sites of Pd.", "At Mo, Pd1, Pd2 and Pd3, a coarser mesh of k-points may change the gradient by up to a quarter, or by 0.04 × 10²¹ V/m² where it is small."]}, "run_times": {"this_property": ["Our DFT code, r²SCAN single point with electric field gradients (16 atoms, 800 k-points): 2.8 min on 4 vCPUs (Intel Xeon).", "Our DFT code, r²SCAN single point with electric field gradients on a coarser k-mesh as a check (16 atoms, 378 k-points): 77 s on 4 vCPUs (Intel Xeon).", "Our DFT code, r²SCAN single point (16 atoms, 378 k-points): 43 s on 16 vCPUs (Intel Xeon).", "Together these used 28 vCPU-minutes."]}}